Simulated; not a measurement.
{"formula": "Ca4Bi2O", "space_group": "I4/mmm", "property": "point defect", "of": {"defect": "Sn on Bi's site"}, "method": {"name": "HSE06 supercell at one k-point, with the atoms held where r²SCAN+rVV10 left them after a search in PBEsol, and corrected for its size", "program": "VASP 6.6.1, with our DFT code for the band gap and the permittivities, and pydefect 0.10.1 for the correction", "known_error": "Only two deep acceptors' levels were checked, which were 0.06 and 0.13 eV deeper than measured."}, "notes": ["Charges from +3 to −1 were calculated, in a supercell of 49 atoms whose images lie 10.5 Å apart. There, at one mean-value k-point, away from Γ, VASP relaxed 15 defect structures with PBEsol, and then, with r²SCAN+rVV10, the best at each charge that the defect held. A relaxation stops, often at its first step in the second functional, once it is predicted to gain under 4 meV more in the first or 8 meV in the second, and that gain is counted. One that runs out of steps may have up to 50 meV left. The size correction (after Kumagai and Oba) uses a static permittivity of 18 to 44 by axis.", "Only the nearest neighbours are listed, so longer bonds may be left out.", "The remaining notes are on the crystal's structure and ground state.", "Without spin–orbit coupling, the gap in r²SCAN+rVV10 of a compound of Pb, Bi or Po can be far wider than the real one, as it is in PbTe and Bi₂Te₃.", "With spin–orbit coupling a gap in r²SCAN+rVV10 is usually too narrow, so it needn't be nearer the real one than the gap without."], "caution": "Some of these results are doubtful; see the notes after them.", "values": {"host_band_gap_eV": 1.43, "stable_charges": [0, -1], "transition_levels": [{"charges": "0/-1", "above_valence_band_eV": null, "below_conduction_band_eV": null}]}, "structure": {"cell": {"a": 4.715, "c": 16.432}, "sites": [["Ca", "4c", 0, 0.5, 0], ["Ca", "4e", 0, 0, 0.1632], ["Bi", "4e", 0, 0, 0.3594], ["O", "2a", 0, 0, 0]], "relaxed_in": "r²SCAN+rVV10", "starting_structure": "a calculated one from the Materials Project"}, "ground_state": {"method": "r²SCAN+rVV10", "program": "our DFT code", "energy_above_hull_meV_per_atom": 0, "magnetic_order": "none"}, "notes_on_the_results": {"notes": ["VASP then ran HSE06 on three of the defect's structures and on the perfect cell, with the atoms held. Those are the states that were stable in r²SCAN or might become so, and the hybrid hasn't tested any other charge. The valence-band top is the perfect cell's highest level, moved by r²SCAN's step from its k-point to the true top, and the gap of 1.4 eV is HSE06's by our DFT code. These values leave out spin–orbit coupling, which narrows the ground state's gap by 0.52 eV.", "A carrier is widely spread in the hybrid. In so small a cell its exchange with itself and the size correction then make its level too deep, so that isn't settled. In our tests such acceptors came out 0.15 to 0.35 eV deeper than measured.", "As the Fermi level rises through the gap, the defect's charge goes from 0 to −1. (0/−1) isn't settled, and came out 0.15 eV above the valence-band top and 1.28 eV below the conduction-band bottom. No positive state was found to be stable in the gap (though the crossing (+1/0) lies only 0.19 eV inside the valence band).", "Counting from the valence-band top, the study from r²SCAN+rVV10's energies, in the same gap, has (0/−1) at 0.01 eV.", "At a charge of −1, it has 9 Ca at 3.11 to 3.29 Å, where Bi had 9 Ca at 3.22 to 3.35 Å. At a charge of 0, with one unpaired electron and 36% of the atoms' spin on one Sn, it has 9 Ca at 3.14 to 3.34 Å, where Bi had 9 Ca at 3.22 to 3.35 Å.", "At a charge of 0 a carrier has a wide orbital, which in so small a cell gains up to 0.10 eV too much by exchange with itself, so it may be bound that much less."]}, "run_times": {"this_property": ["Our DFT code, r²SCAN single point, 2 runs (7 atoms): 5 s (75 k-points) and 6 s (243 k-points) on 4 vCPUs (AMD EPYC).", "Our DFT code, r²SCAN single point with band energies, 4 runs (7 atoms): from 5 s (75 k-points, bands at 12 k-points) to 8 s (75 k-points, bands at 39 k-points) on 4 vCPUs (AMD EPYC), summing to 25 s.", "Our DFT code, HSE06 single point with band energies (7 atoms, 147 k-points, bands at 3 k-points): 61 s on 16 vCPUs (AMD EPYC).", "Our DFT code, r²SCAN DFPT Γ-point phonons, permittivity and Born charges with their ground state (7 atoms, 147 k-points, 1,176-point k-mesh for the density and further k-points of its own for the field's response): 82 s on 16 vCPUs (AMD EPYC).", "Our DFT code, r²SCAN DFPT Γ-point phonons with their ground state (7 atoms, 512 k-points): 41 s on 16 vCPUs (AMD EPYC).", "pydefect, finite-size charge corrections, 21 runs: 2 to 4 s each on 4 vCPUs (AMD EPYC), summing to 57 s.", "Its runs, timed or not, include those on the perfect crystal, and the semilocal search for the defect's structures."]}}